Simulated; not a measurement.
{"formula": "NiMoO4", "space_group": "C2/m", "property": "surface energy and band edges", "of": {"face": "(0 0 1)", "terminations": ["O (out of 3 O), with Mo at 1.91 Å beneath it as cut", "2 O, with Ni at 0.55 Å, 2 O (out of 3 O) at 1.10 Å and 2 Mo at 1.65 Å beneath it as cut"]}, "method": {"name": "r²SCAN+U (U = 2.4 eV on Ni and 2.7 eV on Mo) on a slab, with HSE06 for the band edges that are marked so", "program": "dft", "known_error": "Magnets with a gap are untested, and on ten faces of other crystals ionisation energies were on average 0.8 eV too low in r²SCAN and 0.4 eV off in HSE06, and up to 1.7 and 1.1 too low. No slab in those tests had a U."}, "notes": ["The slab was started in the crystal's magnetic order, and no other was tried at the face.", "The band edges are the crystal's own, and leave out the face's states in the gap, which either side may hold.", "The moments are sizes, for each element's outermost atoms, however deep those lie. Each is within a sphere whose radius is about 0.4 of its atom's shortest bond, so a change in that bond at the face changes the value by that alone.", "The cut isn't flat, but goes round some atoms.", "The cut breaks 9.5 Mo–O (2.33 to 2.35 Å) and 9.5 Ni–O (2.03 to 2.05 Å) bonds per nm², for the two new faces together.", "The slab's two sides differ, so its energy and stress are their means, and any pair of numbers is in the order of the terminations.", "With a U, the d or f electrons at a face may have several states, and no other was sought.", "The slab is bare and stoichiometric. A learned potential (PET-OMat) chose its cut and starting positions, from which r²SCAN+U relaxed it, with its middle held. A reconstruction may have been missed.", "The remaining notes are on the crystal's structure and ground state.", "In our tests on oxides of divalent Mn or Ni, the gap in r²SCAN with a U was mostly too narrow, by up to 1.8 eV.", "r²SCAN+U can choose the wrong magnetic order, or give one to a crystal that really has none."], "caution": "Some of these results are doubtful; see the notes after them.", "structure": {"cell": {"a": 9.611, "b": 8.794, "c": 7.649, "beta": 114.04}, "sites": [["Ni", "4g", 0, 0.1856, 0], ["Ni", "4i", 0.1852, 0, 0.3426], ["Mo", "4h", 0, 0.2188, 0.5], ["Mo", "4i", 0.2194, 0, 0.8619], ["O", "4i", 0.1504, 0, 0.0604], ["O", "4i", 0.1529, 0, 0.5888], ["O", "8j", 0.0012, 0.1514, 0.7368], ["O", "8j", 0.1559, 0.3381, 0.5793], ["O", "8j", 0.1612, 0.3443, 0.0783]], "relaxed_in": "r²SCAN+U (U = 2.4 eV on Ni and 2.7 eV on Mo)", "starting_structure": "a calculated one from the Materials Project", "slab": {"atoms": 72, "thickness_A": 21.0, "surface_cell": {"a": 6.51, "b": 6.51, "gamma": 95.1}}}, "values": {"mean_surface_energy_J_per_m2": 0.73, "ionisation_energy_eV": [8.17, 7.47], "electron_affinity_eV": [5.04, 4.34], "ionisation_energy_hse06_eV": [8.87, 8.17], "electron_affinity_hse06_eV": [4.8, 4.1], "filled_surface_states_above_valence_top_eV": 0.25, "empty_surface_states_below_conduction_bottom_eV": 0.3, "mean_tensile_surface_stress_averaged_over_directions_N_per_m": -1.1, "outer_atoms_move_out_from_slab_middle_A": [{"O": -0.51}, {"O": -0.23}], "moment_within_spheres_of_topmost_atoms_μB": [{"Ni": 1.66}, {"Ni": 1.65}], "their_moment_within_spheres_in_the_crystal_μB": [{"Ni": 1.69}, {"Ni": 1.69}]}, "ground_state": {"method": "r²SCAN+U", "program": "dft", "energy_above_hull_meV_per_atom": 0, "magnetic_order": "ferromagnetic", "kind_of_order_is_decided_in_this_method": false}, "notes_on_the_results": {"notes": ["Relaxing moves O atoms by up to 1.0 Å, so the values are of a face that has rearranged, and may no longer end as it was cut.", "The surface stress isn't converged with thickness: a thinner slab gives -0.5 N/m.", "The remaining notes are on the crystal's structure and ground state.", "The magnetic order is undecided, since the lowest states are too close to rank with confidence.", "The gap depends on the order: in r²SCAN+U and on the same k-points, another state, with opposed spins and no net moment, has a gap that is 0.14 eV wider."]}, "run_times": {"this_property": ["The learned potential PET-OMat, first guess at the structure, which DFT may not use (24 atoms): 13 s on 4 vCPUs (AMD EPYC).", "The learned potential PET-OMat, screening and relaxations of candidate slabs, 4 runs: from 3.0 min (at most 96 atoms, 1 face) to 12 min (at most 96 atoms, 12 faces) on 16 vCPUs (AMD EPYC), summing to 28 min.", "r²SCAN+U relaxation in a fixed cell, 10 runs (spin-polarised, cell with vacuum): from 30 s (48 atoms, 9 k-points, 5 steps) to 2.5 min (72 atoms, 9 k-points, 9 steps) on 16 vCPUs (AMD EPYC), summing to 9.3 min.", "r²SCAN+U single point, 19 runs (spin-polarised): from 8 s (24 atoms, 48 k-points) to 99 s (72 atoms, 16 k-points, cell with vacuum) on 16 vCPUs (AMD EPYC), summing to 13 min.", "r²SCAN+U single point with band energies, 5 runs (72 atoms, spin-polarised, cell with vacuum): from 91 s (12 k-points, bands at 20 k-points) to 3.1 min (16 k-points, bands at 13 k-points) on 16 vCPUs (AMD EPYC), summing to 10 min.", "r²SCAN+U single point with band energies, 2 runs (24 atoms, bands at 1 k-point, spin-polarised): 13 s (18 k-points) and 17 s (32 k-points) on 4 vCPUs (AMD EPYC).", "HSE06 single point with band energies (24 atoms, 18 k-points, bands at 5 k-points, spin-polarised): 57 s on 16 vCPUs (AMD EPYC).", "HSE06 single point, 5 runs (48 atoms, 4 k-points, spin-polarised, cell with vacuum): 26 to 36 min each on 16 vCPUs (AMD EPYC), summing to 2.6 h.", "Together these used 58 vCPU-hours.", "These runs were for 5 cuts of its faces together."]}}